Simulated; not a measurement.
{"formula": "CsAu2F7", "space_group": "C2/c", "property": "point defect", "of": {"defect": "interstitial Au"}, "method": {"name": "r²SCAN supercell at one k-point, searched from several starting structures in PBEsol, corrected for its size, and set against HSE06's band edges", "program": "VASP 6.6.1, with our DFT code for the band edges and the permittivity, and pydefect 0.10.1 for the correction"}, "notes": ["Charges from +3 to −1 were calculated, in a supercell of 80 atoms whose images lie 11.5 Å apart. There, at one mean-value k-point, away from Γ, VASP relaxed twelve defect structures with PBEsol, and then, with r²SCAN, the best at each charge that the defect held. A relaxation stops, often at its first step in the second functional, once it is predicted to gain under 4 meV more in the first or 8 meV in the second, and that gain is counted. One that runs out of steps may have up to 50 meV left. The size correction (after Kumagai and Oba) uses a static permittivity of 4.0 to 5.3 by axis.", "The band edges are HSE06's, by our DFT code, 4.0 eV apart. Aligned by the mean electrostatic potential, HSE06's valence-band top lies 1.06 eV below r²SCAN's, and its conduction-band bottom 0.64 eV above r²SCAN's, whose gap is 2.30 eV with the supercell's settings. These values leave out spin–orbit coupling, which narrows the ground state's gap by 0.13 eV. Unless it is said below, a deep level stays put while those edges move, so its depth changes by that edge's shift.", "Each charge's spin was chosen at a k-point that splits degenerate levels, and in PBEsol unless another came close there, so a higher one may be the true one. Only its likeliest places were calculated, so a lower one may have been missed. Only the nearest neighbours are listed, so longer bonds may be left out.", "The remaining notes are on the crystal's structure and ground state.", "In our tests on compounds of Rh, Ir, Pd, Pt or Au with oxygen or a halogen, the gap in r²SCAN was typically 30 to 50% narrower than HSE06's, which may itself be too wide.", "With spin–orbit coupling a gap in r²SCAN is usually too narrow, so it needn't be nearer the real one than the gap without."], "caution": "Some of these results are doubtful; see the notes after them.", "structure": {"cell": {"a": 11.452, "b": 10.803, "c": 7.464, "beta": 125.14}, "sites": [["Cs", "4e", 0, 0.193, 0.25], ["Au", "8f", 0.1868, 0.3999, 0.8533], ["F", "4e", 0, 0.6805, 0.25], ["F", "8f", 0.1322, 0.0333, 0.0486], ["F", "8f", 0.1421, 0.453, 0.4478], ["F", "8f", 0.2328, 0.2509, 0.7628]], "relaxed_in": "r²SCAN", "starting_structure": "a calculated one from the Materials Project"}, "values": {"stable_charges": null, "transition_levels": null, "formation_energy_with_fermi_level_at_valence_band_top_eV": null, "formation_energy_with_fermi_level_in_mid_gap_eV": null}, "ground_state": {"method": "r²SCAN", "program": "our DFT code", "energy_above_hull_meV_per_atom": 0, "magnetic_order": "none"}, "notes_on_the_results": {"notes": ["The defect's levels aren't settled, since at a charge of −1 a run didn't finish or didn't settle.", "The study goes on without counting those runs of the defect, so none of the numbers below is settled. That leaves no calculated state at a charge of −1, though one there may be stable. It may lie far lower, so any formation energy below may be far too high, and any charge beyond those that were calculated is a guess. As the Fermi level rises through the gap, the defect's charge goes from +2 to +1, then 0. (+2/+1) lies 0.53 eV above the valence-band top and 3.47 eV below the conduction-band bottom. (+1/0) lies 2.64 eV above the valence-band top and 1.37 eV below the conduction-band bottom.", "At a charge of +2, with one unpaired electron and 62% of the atoms' spin on one Au, it has 4 F at 2.11 to 2.21 Å, and 3 F atoms have moved 0.7 to 0.9 Å off their sites. At a charge of +1, it has 2 F at 2.22 Å, and one F atom has moved 1.1 Å away from it. At a charge of 0, with one unpaired electron and 50% of the atoms' spin on four Au, it has 2 F at 2.23 to 2.26 Å, and one F atom has moved 1.1 Å away from it.", "Formation energy, not settled: 1.66 eV with the Fermi level in mid-gap (−0.88 eV at the valence-band top and 2.29 eV at the conduction-band bottom), under the conditions of growth that favour the defect most, with a chemical potential, counted from the element at 0 K, of −0.12 eV for Au, in equilibrium with solid CsAuF₄ from the Materials Project and solid Au₃F₈ from the Materials Project. Under the conditions that favour it least, it costs 1.26 eV more. Where the energy is below zero, the defect would form until it had moved the Fermi level.", "At a charge of 0 the defect can capture a hole from the valence-band top, which frees 2.64 eV. Its luminescence isn't settled, since its levels aren't, so these numbers are only for information. The atoms then move, by 4.3 amu^½ Å in mass-weighted distance, and give 0.48 eV to phonons, so the emission peaks at 2.16 eV. Of that relaxation, 0.25 eV is the correction for the cell's size, mostly for the ions' polarisation beyond it. The motion and its forces are only those within the cell. By the forces that set off that motion, the phonons' mean energy is 51 meV, and so the Huang–Rhys factor is 9.4. That makes the band 0.37 eV wide at half its height in the cold, and 0.42 eV at 300 K. The two states' parabolas cross 2.4 eV up, which is the classical barrier to capture without light. Any error in HSE06's gap passes into these energies.", "At a charge of −1 at least one starting structure didn't settle, or rearranged the whole cell, and is left out. Where Au has a partly filled d or f shell, its levels are less sure, since r²SCAN misplaces such a shell."], "on_the_method": {"known_error": "This sort of defect wasn't checked systematically, but donors' levels deeper than 0.1 eV were 0.4 eV from measured ones on average, and anion vacancies' 0.6 eV; formation energies were 0.5 eV off for Schottky and Frenkel pairs, nearly all in halides, and a like calculation of neutral oxygen vacancies was 0.8 eV off."}}, "run_times": {"this_property": ["Our DFT code, r²SCAN single point (20 atoms, 3×3×3 k-mesh): 12 s on 4 vCPUs (Intel Xeon).", "Our DFT code, HSE06 single point with band energies (20 atoms, 3×3×3 k-mesh, bands at 6 k-points): 2.6 min on 16 vCPUs (AMD EPYC).", "Our DFT code, r²SCAN single point with band energies (20 atoms, 48 k-points, bands at 4 k-points): 27 s on 4 vCPUs (Intel Xeon).", "Our DFT code, r²SCAN DFPT Γ-point phonons, permittivity and Born charges with their ground state (20 atoms, 45 k-points, further k-points of its own for the field's response): 76 s on 16 vCPUs (AMD EPYC).", "pydefect, finite-size charge corrections, 14 runs: 2 to 4 s each on 4 vCPUs, summing to 34 s.", "Its runs, timed or not, include those on the perfect crystal, and any on an element, but not those behind its hull of competing phases."]}}